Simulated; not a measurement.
{"formula": "MgZnSe2", "space_group": "I-42d", "property": "core-level binding energy in X-ray photoemission", "of": {"line": "Se 3d5/2"}, "method": {"name": "HSE06 without the valence electrons' spin–orbit coupling, with a core electron taken out of one atom in a supercell of 64 atoms, and the valence electrons relaxed (ΔSCF)", "program": "dft", "known_error": "In our tests without moments, this calculation in HSE06 put 15 measured lines of elements past Ti too low by 0.4 to 2.8 eV, so only differences between one element's crystals should be set against measurements."}, "notes": ["The hole leaves the supercell charged. The DFT code adds 0.35 eV for its periodic images, with the electrons' permittivity of 5.2 that it gives in r²SCAN.", "Counted from the valence band's top, an energy tells as much of that top as of the atom's charge, and a spectrum that is counted from the Fermi level would lie higher.", "The energies are the calculation's own, with no measured line to set their scale. In the supercell, the DFT code's search for a lower state of the electrons was off. Satellites, vibrations and surfaces are left out.", "The remaining notes are on the crystal's structure and ground state.", "The gap in r²SCAN+rVV10 is typically 20 to 30% too narrow, by our tests."], "values": {"binding_energy_from_the_valence_band_top_eV": 52.12, "counted_from": "the valence band's top"}, "structure": {"cell": {"a": 5.8, "c": 11.514}, "sites": [["Mg", "4a", 0, 0, 0], ["Zn", "4b", 0, 0, 0.5], ["Se", "8d", 0.2657, 0.25, 0.125]], "relaxed_in": "r²SCAN+rVV10", "starting_structure": "a calculated one from the Alexandria database"}, "ground_state": {"method": "r²SCAN+rVV10", "program": "dft", "energy_above_hull_meV_per_atom": 25, "magnetic_order": "none"}, "notes_on_the_results": {"notes": ["The same calculation in plain r²SCAN gives 53.46 eV. Part of that difference is the core's own, and alike in all of the element's crystals."]}, "run_times": {"this_property": ["HSE06 single point (8 atoms, 32 k-points): 13 s on 16 vCPUs (AMD EPYC).", "r²SCAN DFPT permittivity and Born charges with their ground state (8 atoms, 5×5×5 k-mesh, further k-points of its own for the field's response): 21 s on 16 vCPUs (AMD EPYC).", "pydefect, image-charge correction: 3 s on 4 vCPUs (AMD EPYC).", "HSE06 ΔSCF core-level binding energy from a ground state and a spin-polarised core-hole run (64 atoms, 4 k-points): 49 min on 32 vCPUs (Intel Xeon).", "r²SCAN+rVV10 single point (8 atoms, 32 k-points): 8 s on 4 vCPUs (AMD EPYC).", "r²SCAN single point (8 atoms, 32 k-points): 9 s on 4 vCPUs (AMD EPYC).", "r²SCAN ΔSCF core-level binding energy from a ground state and a spin-polarised core-hole run (64 atoms, 4 k-points): 1.8 min on 16 vCPUs (AMD EPYC).", "Together these used 27 vCPU-hours."]}}